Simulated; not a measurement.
{"formula": "Mg6In2N", "space_group": "Fm-3m", "property": "plasma frequency and Fermi velocity", "method": {"name": "r²SCAN", "program": "The DFT code and BoltzTraP2 26.3.1", "known_error": "In our tests on 28 metals, its plasma frequencies missed the measured ones by 13% in the median and were mostly too high, most of all in the magnets Fe and FeSn, at 1.7 and 2.6 times the measured."}, "notes": ["BoltzTraP2 interpolated the bands from 286 irreducible k-points. The sums over the Fermi surface are at 300 K, without spin–orbit coupling. The plasma frequency is Drude's, unscreened. All electrons are taken to have one mean free path λ, which isn't calculated. Correlations that make electrons heavier are left out."], "structure": {"cell": {"a": 8.832}, "sites": [["Mg", "24e", 0.244, 0, 0], ["In", "8c", 0.25, 0.25, 0.25], ["N", "4a", 0, 0, 0]], "relaxed_in": "r²SCAN", "starting_structure": "a calculated one from the Alexandria database"}, "values": {"plasma_frequency_eV": 5.3, "rms_fermi_velocity_1e5_m_per_s": 7.37, "resistivity_times_mean_free_path_1e-16_ohm_m2": 13.6}, "ground_state": {"method": "r²SCAN", "program": "dft", "energy_above_hull_meV_per_atom": 38, "magnetic_order": "none"}, "run_times": {"this_property": ["r²SCAN single point with band energies, 3 runs (9 atoms, 7×7×7 k-mesh): from 7 s (bands at 22 k-points) to 17 s (bands at 120 k-points) on 4 vCPUs (AMD EPYC), summing to 35 s.", "r²SCAN single point with band energies, 4 runs (9 atoms, 7×7×7 k-mesh): from 7 s (bands at 286 k-points) to 9 s (bands at 320 k-points) on 16 vCPUs (AMD EPYC), summing to 31 s.", "BoltzTraP2, band interpolation and Boltzmann transport, 4 runs (9 atoms, 3 bands): from 7 s (22 irreducible k-points) to 10 s (286 irreducible k-points) on 4 vCPUs (AMD EPYC), summing to 32 s.", "Together these used 13 vCPU-minutes."]}}